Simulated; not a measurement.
{"material": "amorphous Hf₆₇Al₃₃ oxide", "nominal_atomic_percent": {"Al": 11.64, "Hf": 23.63, "O": 64.73}, "how_its_cells_were_made": "The learned potential PET-MAD-S 1.6 cooled 6 melts of about 102 atoms (starting temperature 4100 to 4400 K) at 90 to 98 K/ps, with its pressure corrected to DFT's, to 45% of their starting temperature, and then to 300 K in a few ps. VASP, in r²SCAN+rVV10 without spin, then relaxed each glass's atoms and volume at 0 K. Springs kept the hot anions from pairing. So fast a quench leaves more disorder than a real glass has, and the composition may really crystallise or unmix.", "cell": "Number 5 of 6. One cell's values scatter about the glass's.", "atoms_in_the_cell": {"Al": 12, "Hf": 24, "O": 66}, "structure": {"method": "A learned potential's quench, last relaxed in r²SCAN+rVV10 by our DFT code.", "cubic_cell_side_angstrom": 10.73, "positions_angstrom": {"Al": [[4.08, 2.87, 7.7], [1.87, 4.74, 8.32], [0.33, 4.05, 3.22], [6.79, 3.75, 6.97], [10.64, 7.73, 5.72], [9.3, 0.2, 8.85], [2.54, 5.83, 5.92], [2.35, 9.58, 2.86], [1.48, 1.55, 8.86], [3.5, 4.96, 3.25], [2.13, 2.89, 5.2], [10.36, 5.17, 6.12]], "Hf": [[9.32, 3.7, 8.69], [8.34, 9.31, 3.91], [10.71, 0.35, 5.33], [1.64, 9.45, 8.3], [9.22, 5.66, 0.74], [1.97, 6.81, 0.64], [10.33, 7.13, 8.89], [3.25, 10.62, 5.63], [4.02, 4.51, 0.05], [7.19, 8.54, 9.65], [0.79, 3.47, 0.37], [7.3, 7.22, 6.66], [6.92, 7.43, 1.99], [6.68, 2.27, 10.09], [5.52, 2.56, 4.6], [5.83, 10.73, 1.8], [7.34, 0.29, 6.51], [4.74, 10.73, 8.6], [5.01, 7.68, 4.32], [8.46, 1.79, 2.83], [2.82, 0.84, 0.68], [4.4, 7.4, 8.33], [10.17, 9.32, 1.16], [8.06, 5.17, 4.28]], "O": [[0.56, 2.2, 5.32], [10.0, 4.72, 4.39], [0.36, 0.19, 8.76], [5.14, 6.8, 2.51], [0.97, 6.38, 5.4], [2.93, 2.89, 0.82], [5.17, 0.14, 6.52], [2.85, 1.58, 7.64], [5.34, 1.96, 8.58], [6.71, 9.21, 0.8], [7.66, 6.98, 0.16], [9.23, 6.63, 5.89], [3.84, 6.51, 10.17], [7.01, 5.24, 6.06], [5.15, 8.95, 9.45], [6.35, 6.94, 8.48], [0.73, 3.17, 8.8], [3.5, 9.24, 7.52], [3.78, 10.47, 2.1], [5.26, 7.51, 6.32], [1.55, 7.96, 9.62], [2.88, 6.27, 7.58], [0.31, 5.54, 7.78], [9.24, 3.94, 6.76], [0.33, 8.25, 7.33], [1.46, 10.39, 6.5], [8.69, 1.78, 9.33], [1.25, 10.24, 1.43], [9.15, 5.6, 9.41], [9.21, 9.64, 10.14], [8.59, 7.96, 8.2], [7.16, 7.09, 4.27], [3.6, 9.11, 4.35], [4.83, 3.89, 3.41], [5.03, 3.61, 6.46], [7.51, 3.31, 3.82], [10.28, 2.62, 2.5], [7.05, 10.47, 8.52], [8.66, 0.57, 4.6], [3.54, 1.82, 4.96], [7.5, 9.13, 5.8], [7.26, 3.74, 8.64], [8.97, 8.09, 2.39], [1.65, 10.69, 4.08], [10.48, 7.27, 0.34], [1.98, 7.97, 2.21], [9.3, 0.24, 7.05], [10.2, 9.06, 4.72], [7.96, 5.55, 2.29], [7.05, 2.22, 6.12], [2.21, 4.13, 6.47], [7.3, 1.49, 1.2], [3.62, 6.13, 4.59], [5.03, 0.83, 0.04], [6.19, 1.01, 3.52], [3.44, 3.97, 8.9], [1.06, 1.57, 10.65], [5.82, 3.82, 0.19], [9.53, 3.72, 0.16], [6.33, 9.15, 3.22], [3.07, 5.39, 1.63], [0.35, 5.09, 1.76], [2.83, 0.02, 9.58], [9.09, 10.57, 2.31], [2.02, 3.97, 3.77], [1.51, 5.13, 10.13]]}}, "density": {"method": "The volume that VASP's r²SCAN+rVV10 gave after the learned potential's quench.", "known_error": "It was 4% from the measured density (root mean square) in 45 oxide glasses and dense films.", "g_per_cm3": 7.61}, "thermal_conductivity": {"method": "Calculated by the harmonic theory of Allen and Feldman, in r²SCAN+rVV10 without spin, by our plane-wave PAW DFT code. That relaxed the cell's atoms again at its volume, to 0.003 eV/Å, and found its force constants by perturbation theory, at 500 eV and Γ. They were interpolated to 4×4×4 wavevectors, with the long-ranged forces of the Born charges. A mode's diffusivity sums its couplings to the others by the heat flux, and we gave that sum's delta function a Gaussian's standard deviation of 1.2 meV, which is four spacings of the lower half of the modes. The modes have Bose–Einstein statistics, and the structure is frozen at every temperature. Anharmonicity, the long free paths of sound waves, any electrons' heat and a film's interfaces are left out.", "known_error": "It usually reads low, and it failed its check on films. For about 55 bulk oxide glasses at room temperature, it gave a median 0.8 of the measured value, and 0.65 to 1.1 for eight in ten. About a quarter of those were measured as diffusivities, which we multiplied by our own heat capacities. For 19 oxide and nitride films the median was 0.8 too, but that range was 0.5 to 1.6, and it predicted the changes between one laboratory's films no better than assuming none. In–Zn and In–Ga–Zn oxides read 0.45 to 0.75, and no oxide of Hf or Zr could be checked. Other temperatures are nearly unchecked, and the cold values can be much lower still, as Si₃N₄'s was at 100 K.", "cautions": ["Some of these results are doubtful; see the notes after them."], "at_300_k_w_per_m_k": 0.826, "along_x_y_and_z_at_300_k_w_per_m_k": [0.863, 0.817, 0.799], "by_temperature_w_per_m_k": {"100 K": 0.394, "150 K": 0.548, "200 K": 0.668, "250 K": 0.759, "300 K": 0.826, "400 K": 0.913, "500 K": 0.963, "600 K": 0.993}, "notes_on_the_results": {"cautions": ["In this cell, some interpolated modes away from Γ are imaginary, and are left out."]}}, "dielectric_response": {"method": "Perturbation theory in r²SCAN+rVV10 by our DFT code, on a shifted 2×2×2 mesh, with the ions' part from the harmonic modes at Γ. One soft mode can dominate that part in a cell.", "known_error": "These weren't themselves checked against measurements. In 356 oxide cells both constants were a median 2% above those of a method in VASP, whose static constant erred by about 25% against measured oxides. That one was 1.6 to 1.8 times too high for five of nine films with much La or Zr, and only 0.4 to 0.6 of the four highest measured constants, those of Nb₂O₅, SrTa₂O₆, LaLuO₃ and a bismuth borate.", "electronic_dielectric_constant": 3.84, "static_dielectric_constant": 19.5, "mean_born_charges_e": {"Al": 3.01, "Hf": 4.75, "O": -2.28}}, "run_times": ["r²SCAN+rVV10 relaxation, perturbation theory with a field and Allen–Feldman sums in our DFT code (102 atoms): 818 s on 16 vCPUs (AMD EPYC)."]}